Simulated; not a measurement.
{"formula": "Hf8C4N", "space_group": "R-3m", "property": "Bader charges", "method": {"name": "r²SCAN, with Bader's analysis of the density", "program": "our DFT code", "known_error": "In our tests on over 100 crystals, our DFT code's and VASP's mean charges of an element differed by 0.01 e in the median, and by about 0.3 e at most, in perchlorates, where our DFT code's match a calculation with all the electrons."}, "notes": ["Sites are numbered by element in the order of the structure's list, and are given only where an element's atoms differ by 0.05 e or more.", "A Bader charge is not an oxidation state: in a salt it's usually smaller, and in an alloy it also counts how the atoms share the space.", "Our own script averages the atoms' charges, and gives any maximum of the density on a bond between two like atoms of a non-metal or metalloid to those atoms.", "Electrons between the atoms, as in an electride, count as an atom's unless the density has a maximum there.", "The values leave out spin–orbit coupling."], "values": {"mean_charges_e": {"Hf": 1.4, "C": -2.3, "N": -2.0}, "charges_of_unlike_sites_e": {"Hf1": 1.11, "Hf2": 1.5, "C1": -2.35, "C2": -2.28}, "mean_basin_volumes_Å3": {"Hf": 15.7, "C": 14.0, "N": 12.8}}, "structure": {"cell": {"a": 6.535, "c": 15.81}, "sites": [["Hf", "6c", 0, 0, 0.2549], ["Hf", "18h", 0.163, 0.837, 0.5866], ["C", "3a", 0, 0, 0], ["C", "9e", 0.5, 0, 0], ["N", "3b", 0, 0, 0.5]], "relaxed_in": "r²SCAN", "starting_structure": "a calculated one from the Alexandria database"}, "ground_state": {"method": "r²SCAN", "program": "our DFT code", "energy_above_hull_meV_per_atom": 10, "magnetic_order": "none"}, "run_times": {"this_property": ["Our DFT code, r²SCAN single point with Bader charges (13 atoms, 8×8×8 k-mesh): 62 s on 4 vCPUs (AMD EPYC)."]}}